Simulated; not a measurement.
{"formula": "Na2Tl2CoF6", "space_group": "C2/m", "property": "refractive index and optical absorption", "method": {"name": "r²SCAN+U by independent particles, moved to HSE06's gap, without excitons, local fields, phonons or spin–orbit coupling", "program": "dft", "known_error": "We have no test on magnets, and in our tests on 54 other crystals with direct gaps over 1.2 eV, it missed the refractive index measured below the gap by 3% on average."}, "notes": ["In a magnet one shift for all transitions is crude, and those within an ion's own shell, which colour many such crystals, are missing. If p, d or f levels of Tl form a band edge, spin–orbit coupling mixes them, which can brighten a weak or forbidden transition, though not one that parity forbids, and can shrink the spread between polarisations.", "Spin–orbit coupling, which is left out, narrows the band gap by an estimated 0.17 eV, and may move the onsets by as much.", "The onsets share the error of HSE06's gap. In our tests on 44 magnetic insulators of 3d metals, HSE06 missed the measured gap, mostly an edge of absorption, by 0.7 eV on average, and was usually too wide.", "Coordinates of k are in the reciprocal axes of the conventional cell.", "The remaining notes are on the crystal's structure and ground state.", "In our tests on five chlorides and bromides, the gap in r²SCAN with a U was up to 1.5 eV too narrow. We have tested no fluoride, whose gap may be several eV too narrow.", "With spin–orbit coupling a gap in r²SCAN+U is usually too narrow, so it needn't be nearer the real one than the gap without.", "r²SCAN+U can choose the wrong magnetic order, or give one to a crystal that really has none."], "caution": "The crystal's structure or ground state is in some doubt; see the notes after the results.", "structure": {"cell": {"a": 5.853, "b": 9.81, "c": 6.511, "beta": 107.15}, "sites": [["Na", "4g", 0, 0.3383, 0], ["Tl", "4h", 0, 0.1751, 0.5], ["Co", "2a", 0, 0, 0], ["F", "4i", 0.2325, 0, 0.812], ["F", "8j", 0.2083, 0.1531, 0.177]], "relaxed_in": "r²SCAN+U (U = 2.3 eV on Co)", "starting_structure": "a calculated one from the Alexandria database"}, "values": {"refractive_index_at_long_wavelengths": 1.75, "electronic_permittivity": 3.07, "refractive_index_at_589_nm": 1.81, "refractive_index_at_589_nm_by_polarisation": {"perpendicular to the ab plane": 1.73, "along b": 1.8, "along a": 1.89}, "birefringence_at_long_wavelengths": 0.117, "birefringence_at_589_nm": 0.158, "abbe_number": 18, "onset_of_direct_absorption_at_1_per_μm_eV": 3.85, "onset_above_band_gap_eV": 0.86, "onset_of_direct_absorption_at_10_per_μm_eV": 4.44, "direct_absorption_at_589_nm_per_μm": 0, "efficiency_of_an_ideal_solar_cell_0.5_μm_thick_by_direct_absorption_percent": 0.8}, "ground_state": {"method": "r²SCAN+U", "program": "dft", "energy_above_hull_meV_per_atom": 51, "magnetic_order": "ferromagnetic", "kind_of_order_is_decided_in_this_method": false}, "notes_on_the_results": {"notes": ["Every transition is moved up by 0.62 eV, which makes the least direct gap 3.22 eV, as in HSE06. The band gap in HSE06 is 2.99 eV, and without a phonon or the flip of a spin nothing is absorbed between the two.", "The transition across r²SCAN+U's least direct gap, at a point near k = (0.27, 0.98, −0.23), is weak: its Kane energy 2|p|²/m is 0.03 eV, as a mean over polarisations. That is summed over the 2 transitions within about 0.03 eV of the lowest. The first transition at that point whose mean Kane energy is 1 eV or more lies 1.32 eV higher.", "Direct absorption that is under 1 per μm, but can still matter in a thick piece, begins at the least direct gap of 3.22 eV.", "Some polarisation reaches 1 per μm at 3.68 eV, and at 4.30 eV all of them do, a spread of 0.62 eV. The first polarisation lies at 8° from a and the last along c, 82° apart.", "Up to 10 eV, the mean ε₂, smoothed by 0.1 eV, has peaks of 3.8 at 4.8 eV and 3.4 at 8.8 eV.", "Sunlight (AM1.5G) offers 1.9 mA/cm² above the band gap of 2.99 eV, of which a film 500 nm thick on a mirror, with no reflection at its front, absorbs 0.3 by direct transitions. With only the radiative loss of a perfect absorber with that gap, a film's efficiency would be 0.8%.", "The remaining notes are on the crystal's structure and ground state.", "The magnetic order is undecided, since the lowest states are too close to rank with confidence.", "The gap depends on the order: in r²SCAN+U and on the same k-points, another state, with opposed spins and no net moment, has a gap that is 0.09 eV wider."]}, "run_times": {"this_property": ["HSE06 single point with band energies (11 atoms, 45 k-points, bands at 8 k-points, spin-polarised): 75 s on 16 vCPUs (Intel Xeon).", "r²SCAN+U single point with independent-particle optics (11 atoms, 240 k-points, 95 bands, k·p interpolation between the k-points, spin-polarised): 48 s on 16 vCPUs (Intel Xeon).", "r²SCAN+U single point with independent-particle optics (11 atoms, 240 k-points, 1 k-point for the optics, 24 empty bands, spin-polarised): 64 s on 16 vCPUs (Intel Xeon).", "Together these used 50 vCPU-minutes."]}}